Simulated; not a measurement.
{"series": "Responses to fields and strains: GaN with 2n Mg on cation sites and n Nb on cation sites, in a cell of 48 formula units, stress-free", "what_changes": "the number n", "about": "These values are gathered from the members' own records, and the series may have further members that aren't given here. A pair of members is compared in the methods that have both. The methods disagree on it if two put it in opposite orders, each by more than any stated margin, and it's otherwise too close to tell if one is within that margin. Signs are counted likewise. A percentage is null where the mean size is within the margin. Agreement between methods doesn't show that they're right.", "quantities": [{"quantity": "the wurtzite phase's static permittivity along c", "methods_and_checks": ["DFT, for one domain at 0 K, from structures that the learned potential PET-MAD proposed. Each functional has its own relaxations. Against measurements, the static permittivity of stress-free cells in r²SCAN+rVV10 had errors of +0 to +1% (2 values) in GaN."], "members": [{"member": "n = 0 (Ga48N48)", "r²SCAN+rVV10": 10.54, "r²SCAN": 10.63, "PBEsol": 11.19, "LDA": 10.7, "HSE06": 10.28}, {"member": "n = 1 (Ga45Mg2NbN48)", "r²SCAN+rVV10": 11.03, "r²SCAN": 11.13, "PBEsol": 11.74, "LDA": 11.26, "HSE06": 10.78}, {"member": "n = 2 (Ga42Mg4Nb2N48)", "r²SCAN+rVV10": 11.2, "r²SCAN": 11.29, "PBEsol": 11.93, "LDA": 11.45, "HSE06": 10.95}, {"member": "n = 4 (Ga36Mg8Nb4N48)", "r²SCAN+rVV10": 11.77, "r²SCAN": 11.86, "PBEsol": 12.6, "LDA": 12.14, "HSE06": 11.56}, {"member": "n = 6 (Ga30Mg12Nb6N48)", "r²SCAN+rVV10": 12.78, "r²SCAN": 12.89, "PBEsol": 13.76, "LDA": 13.31, "HSE06": 12.61}, {"member": "n = 8 (Ga24Mg16Nb8N48)", "r²SCAN+rVV10": 13.39, "r²SCAN": 13.4, "PBEsol": 14.45, "LDA": 14.23, "HSE06": 13.11}], "agreement": {"margin": 0.05, "all methods": {"on_each_member's_sign": {"agree": 6, "disagree": 0}, "on_each_pair's_order": {"agree": 15, "disagree": 0}}, "r²SCAN against r²SCAN+rVV10": {"on_each_member's_sign": {"agree": 6, "disagree": 0}, "on_each_pair's_order": {"agree": 15, "disagree": 0}, "mean_difference": 0.0817, "mean_absolute_difference_as_percent_of_the_mean_size": 0.7, "mean_absolute_difference_in_changes_between_members_as_percent_of_their_mean_size": 2.6}, "PBEsol against r²SCAN+rVV10": {"on_each_member's_sign": {"agree": 6, "disagree": 0}, "on_each_pair's_order": {"agree": 15, "disagree": 0}, "mean_difference": 0.827, "mean_absolute_difference_as_percent_of_the_mean_size": 7.0, "mean_absolute_difference_in_changes_between_members_as_percent_of_their_mean_size": 14.7}, "LDA against r²SCAN+rVV10": {"on_each_member's_sign": {"agree": 6, "disagree": 0}, "on_each_pair's_order": {"agree": 15, "disagree": 0}, "mean_difference": 0.397, "mean_absolute_difference_as_percent_of_the_mean_size": 3.4, "mean_absolute_difference_in_changes_between_members_as_percent_of_their_mean_size": 22.0}, "HSE06 against r²SCAN+rVV10": {"on_each_member's_sign": {"agree": 6, "disagree": 0}, "on_each_pair's_order": {"agree": 15, "disagree": 0}, "mean_difference": -0.237, "mean_absolute_difference_as_percent_of_the_mean_size": 2.0, "mean_absolute_difference_in_changes_between_members_as_percent_of_their_mean_size": 3.5}}}, {"quantity": "the wurtzite phase's e33, in C/m²", "methods_and_checks": ["DFT, for one domain at 0 K, from structures that the learned potential PET-MAD proposed. Each functional has its own relaxations. This quantity wasn't checked against measurements in GaN."], "members": [{"member": "n = 0 (Ga48N48)", "r²SCAN+rVV10": 0.79, "r²SCAN": 0.73, "PBEsol": 0.75, "LDA": 0.81, "HSE06": 0.77}, {"member": "n = 1 (Ga45Mg2NbN48)", "r²SCAN+rVV10": 0.86, "r²SCAN": 0.79, "PBEsol": 0.82, "LDA": 0.9, "HSE06": 0.83}, {"member": "n = 2 (Ga42Mg4Nb2N48)", "r²SCAN+rVV10": 0.94, "r²SCAN": 0.87, "PBEsol": 0.9, "LDA": 0.98, "HSE06": 0.9}, {"member": "n = 4 (Ga36Mg8Nb4N48)", "r²SCAN+rVV10": 1.08, "r²SCAN": 1.0, "PBEsol": 1.06, "LDA": 1.15, "HSE06": 1.02}, {"member": "n = 6 (Ga30Mg12Nb6N48)", "r²SCAN+rVV10": 1.28, "r²SCAN": 1.18, "PBEsol": 1.27, "LDA": 1.4, "HSE06": 1.17}, {"member": "n = 8 (Ga24Mg16Nb8N48)", "r²SCAN+rVV10": 1.79, "r²SCAN": 1.63, "PBEsol": 1.78, "LDA": 2.02, "HSE06": 1.6}], "agreement": {"margin": 0.015, "all methods": {"on_each_member's_sign": {"agree": 6, "disagree": 0}, "on_each_pair's_order": {"agree": 15, "disagree": 0}}, "r²SCAN against r²SCAN+rVV10": {"on_each_member's_sign": {"agree": 6, "disagree": 0}, "on_each_pair's_order": {"agree": 15, "disagree": 0}, "mean_difference": -0.09, "mean_absolute_difference_as_percent_of_the_mean_size": 8.0, "mean_absolute_difference_in_changes_between_members_as_percent_of_their_mean_size": 9.4}, "PBEsol against r²SCAN+rVV10": {"on_each_member's_sign": {"agree": 6, "disagree": 0}, "on_each_pair's_order": {"agree": 15, "disagree": 0}, "mean_difference": -0.0267, "mean_absolute_difference_as_percent_of_the_mean_size": 2.4, "mean_absolute_difference_in_changes_between_members_as_percent_of_their_mean_size": 4.1}, "LDA against r²SCAN+rVV10": {"on_each_member's_sign": {"agree": 6, "disagree": 0}, "on_each_pair's_order": {"agree": 15, "disagree": 0}, "mean_difference": 0.0867, "mean_absolute_difference_as_percent_of_the_mean_size": 7.7, "mean_absolute_difference_in_changes_between_members_as_percent_of_their_mean_size": 20.6}, "HSE06 against r²SCAN+rVV10": {"on_each_member's_sign": {"agree": 6, "disagree": 0}, "on_each_pair's_order": {"agree": 15, "disagree": 0}, "mean_difference": -0.075, "mean_absolute_difference_as_percent_of_the_mean_size": 6.7, "mean_absolute_difference_in_changes_between_members_as_percent_of_their_mean_size": 17.3}}}, {"quantity": "the wurtzite phase's d33 with its plane clamped, in pm/V", "methods_and_checks": ["DFT, for one domain at 0 K, from structures that the learned potential PET-MAD proposed. Each functional has its own relaxations. This quantity wasn't checked against measurements in GaN."], "members": [{"member": "n = 0 (Ga48N48)", "r²SCAN+rVV10": 1.96, "r²SCAN": 1.82, "PBEsol": 1.96, "LDA": 1.98, "HSE06": 1.92}, {"member": "n = 1 (Ga45Mg2NbN48)", "r²SCAN+rVV10": 2.29, "r²SCAN": 2.13, "PBEsol": 2.32, "LDA": 2.36, "HSE06": 2.22}, {"member": "n = 2 (Ga42Mg4Nb2N48)", "r²SCAN+rVV10": 2.66, "r²SCAN": 2.49, "PBEsol": 2.72, "LDA": 2.76, "HSE06": 2.57}, {"member": "n = 4 (Ga36Mg8Nb4N48)", "r²SCAN+rVV10": 3.48, "r²SCAN": 3.27, "PBEsol": 3.64, "LDA": 3.71, "HSE06": 3.28}, {"member": "n = 6 (Ga30Mg12Nb6N48)", "r²SCAN+rVV10": 4.95, "r²SCAN": 4.58, "PBEsol": 5.25, "LDA": 5.47, "HSE06": 4.53}, {"member": "n = 8 (Ga24Mg16Nb8N48)", "r²SCAN+rVV10": 8.92, "r²SCAN": 8.05, "PBEsol": 9.55, "LDA": 10.59, "HSE06": 7.89}], "agreement": {"margin": 0.05, "all methods": {"on_each_member's_sign": {"agree": 6, "disagree": 0}, "on_each_pair's_order": {"agree": 15, "disagree": 0}}, "r²SCAN against r²SCAN+rVV10": {"on_each_member's_sign": {"agree": 6, "disagree": 0}, "on_each_pair's_order": {"agree": 15, "disagree": 0}, "mean_difference": -0.32, "mean_absolute_difference_as_percent_of_the_mean_size": 7.9, "mean_absolute_difference_in_changes_between_members_as_percent_of_their_mean_size": 9.9}, "PBEsol against r²SCAN+rVV10": {"on_each_member's_sign": {"agree": 6, "disagree": 0}, "on_each_pair's_order": {"agree": 15, "disagree": 0}, "mean_difference": 0.197, "mean_absolute_difference_as_percent_of_the_mean_size": 4.9, "mean_absolute_difference_in_changes_between_members_as_percent_of_their_mean_size": 9.3}, "LDA against r²SCAN+rVV10": {"on_each_member's_sign": {"agree": 6, "disagree": 0}, "on_each_pair's_order": {"agree": 15, "disagree": 0}, "mean_difference": 0.435, "mean_absolute_difference_as_percent_of_the_mean_size": 10.8, "mean_absolute_difference_in_changes_between_members_as_percent_of_their_mean_size": 22.3}, "HSE06 against r²SCAN+rVV10": {"on_each_member's_sign": {"agree": 6, "disagree": 0}, "on_each_pair's_order": {"agree": 15, "disagree": 0}, "mean_difference": -0.308, "mean_absolute_difference_as_percent_of_the_mean_size": 7.6, "mean_absolute_difference_in_changes_between_members_as_percent_of_their_mean_size": 14.0}}}, {"quantity": "the wurtzite phase's thickness coupling kt², in %", "methods_and_checks": ["DFT, for one domain at 0 K, from structures that the learned potential PET-MAD proposed. Each functional has its own relaxations. This quantity wasn't checked against measurements in GaN."], "members": [{"member": "n = 0 (Ga48N48)", "r²SCAN+rVV10": 1.6, "r²SCAN": 1.4, "PBEsol": 1.5, "LDA": 1.7, "HSE06": 1.6}, {"member": "n = 1 (Ga45Mg2NbN48)", "r²SCAN+rVV10": 2.0, "r²SCAN": 1.7, "PBEsol": 1.8, "LDA": 2.1, "HSE06": 1.9}, {"member": "n = 2 (Ga42Mg4Nb2N48)", "r²SCAN+rVV10": 2.5, "r²SCAN": 2.1, "PBEsol": 2.3, "LDA": 2.6, "HSE06": 2.3}, {"member": "n = 4 (Ga36Mg8Nb4N48)", "r²SCAN+rVV10": 3.5, "r²SCAN": 3.0, "PBEsol": 3.3, "LDA": 3.8, "HSE06": 3.1}, {"member": "n = 6 (Ga30Mg12Nb6N48)", "r²SCAN+rVV10": 5.3, "r²SCAN": 4.5, "PBEsol": 5.2, "LDA": 6.1, "HSE06": 4.6}, {"member": "n = 8 (Ga24Mg16Nb8N48)", "r²SCAN+rVV10": 11.8, "r²SCAN": 10.0, "PBEsol": 11.7, "LDA": 14.5, "HSE06": 9.8}], "agreement": {"margin": 0.15, "all methods": {"on_each_member's_sign": {"agree": 6, "disagree": 0}, "on_each_pair's_order": {"agree": 15, "disagree": 0}}, "r²SCAN against r²SCAN+rVV10": {"on_each_member's_sign": {"agree": 6, "disagree": 0}, "on_each_pair's_order": {"agree": 15, "disagree": 0}, "mean_difference": -0.667, "mean_absolute_difference_as_percent_of_the_mean_size": 15.0, "mean_absolute_difference_in_changes_between_members_as_percent_of_their_mean_size": 15.5}, "PBEsol against r²SCAN+rVV10": {"on_each_member's_sign": {"agree": 6, "disagree": 0}, "on_each_pair's_order": {"agree": 15, "disagree": 0}, "mean_difference": -0.15, "mean_absolute_difference_as_percent_of_the_mean_size": 3.4, "mean_absolute_difference_in_changes_between_members_as_percent_of_their_mean_size": 1.5}, "LDA against r²SCAN+rVV10": {"on_each_member's_sign": {"agree": 6, "disagree": 0}, "on_each_pair's_order": {"agree": 15, "disagree": 0}, "mean_difference": 0.683, "mean_absolute_difference_as_percent_of_the_mean_size": 15.4, "mean_absolute_difference_in_changes_between_members_as_percent_of_their_mean_size": 24.7}, "HSE06 against r²SCAN+rVV10": {"on_each_member's_sign": {"agree": 6, "disagree": 0}, "on_each_pair's_order": {"agree": 15, "disagree": 0}, "mean_difference": -0.567, "mean_absolute_difference_as_percent_of_the_mean_size": 12.7, "mean_absolute_difference_in_changes_between_members_as_percent_of_their_mean_size": 19.4}}}, {"quantity": "the wurtzite phase's C33, in GPa", "methods_and_checks": ["DFT, for one domain at 0 K, from structures that the learned potential PET-MAD proposed. Each functional has its own relaxations. Against measurements, the stiffness of stress-free cells in r²SCAN+rVV10 had errors of −2 to +5% (5 values) in GaN."], "members": [{"member": "n = 0 (Ga48N48)", "r²SCAN+rVV10": 404.0, "r²SCAN": 399.0, "PBEsol": 382.0, "LDA": 409.0, "HSE06": 401.0}, {"member": "n = 1 (Ga45Mg2NbN48)", "r²SCAN+rVV10": 377.0, "r²SCAN": 372.0, "PBEsol": 355.0, "LDA": 380.0, "HSE06": 375.0}, {"member": "n = 2 (Ga42Mg4Nb2N48)", "r²SCAN+rVV10": 353.0, "r²SCAN": 350.0, "PBEsol": 333.0, "LDA": 355.0, "HSE06": 352.0}, {"member": "n = 4 (Ga36Mg8Nb4N48)", "r²SCAN+rVV10": 310.0, "r²SCAN": 308.0, "PBEsol": 291.0, "LDA": 310.0, "HSE06": 309.0}, {"member": "n = 6 (Ga30Mg12Nb6N48)", "r²SCAN+rVV10": 260.0, "r²SCAN": 258.0, "PBEsol": 243.0, "LDA": 257.0, "HSE06": 259.0}, {"member": "n = 8 (Ga24Mg16Nb8N48)", "r²SCAN+rVV10": 200.0, "r²SCAN": 203.0, "PBEsol": 186.0, "LDA": 191.0, "HSE06": 202.0}], "agreement": {"margin": 1.5, "all methods": {"on_each_member's_sign": {"agree": 6, "disagree": 0}, "on_each_pair's_order": {"agree": 15, "disagree": 0}}, "r²SCAN against r²SCAN+rVV10": {"on_each_member's_sign": {"agree": 6, "disagree": 0}, "on_each_pair's_order": {"agree": 15, "disagree": 0}, "mean_difference": -2.33, "mean_absolute_difference_as_percent_of_the_mean_size": 1.1, "mean_absolute_difference_in_changes_between_members_as_percent_of_their_mean_size": 3.5}, "PBEsol against r²SCAN+rVV10": {"on_each_member's_sign": {"agree": 6, "disagree": 0}, "on_each_pair's_order": {"agree": 15, "disagree": 0}, "mean_difference": -19.0, "mean_absolute_difference_as_percent_of_the_mean_size": 6.0, "mean_absolute_difference_in_changes_between_members_as_percent_of_their_mean_size": 4.0}, "LDA against r²SCAN+rVV10": {"on_each_member's_sign": {"agree": 6, "disagree": 0}, "on_each_pair's_order": {"agree": 15, "disagree": 0}, "mean_difference": -0.333, "mean_absolute_difference_as_percent_of_the_mean_size": 1.2, "mean_absolute_difference_in_changes_between_members_as_percent_of_their_mean_size": 6.4}, "HSE06 against r²SCAN+rVV10": {"on_each_member's_sign": {"agree": 6, "disagree": 0}, "on_each_pair's_order": {"agree": 15, "disagree": 0}, "mean_difference": -1.0, "mean_absolute_difference_as_percent_of_the_mean_size": 0.5, "mean_absolute_difference_in_changes_between_members_as_percent_of_their_mean_size": 2.0}}}]}